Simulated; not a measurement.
{"formula": "Yb3SiO", "space_group": "Pnma", "property": "plasma frequency and Fermi velocity", "method": {"name": "r²SCAN", "program": "The DFT code and BoltzTraP2 26.3.1", "known_error": "In our tests on 28 metals, its plasma frequencies missed the measured ones by 13% in the median and were mostly too high, most of all in the magnets Fe and FeSn, at 1.7 and 2.6 times the measured."}, "notes": ["BoltzTraP2 interpolated the bands from 244 irreducible k-points. The sums over the Fermi surface are at 300 K, without spin–orbit coupling. The plasma frequency is Drude's, unscreened. All electrons are taken to have one mean free path λ, which isn't calculated. Correlations that make electrons heavier are left out.", "The remaining notes are on the crystal's structure and ground state.", "r²SCAN binds trivalent Yb too weakly, by about 0.6 eV for each Yb atom beyond its usual error, and divalent YbCl₂ by 0.4, in our tests against measurement."], "caution": "Some of these results are doubtful; see the notes after them.", "values": {"plasma_frequency_eV": 0.91, "rms_fermi_velocity_1e5_m_per_s": 1.65, "resistivity_times_mean_free_path_1e-16_ohm_m2": 122, "lowest_plasma_frequency_eV": 0.9, "highest_plasma_frequency_eV": 0.92, "resistivity_times_mean_free_path_along_best_axis_1e-16_ohm_m2": 119, "resistivity_times_mean_free_path_along_worst_axis_1e-16_ohm_m2": 126}, "structure": {"cell": {"a": 6.568, "b": 9.365, "c": 6.519}, "sites": [["Yb", "4c", 0.0062, 0.25, 0.048], ["Yb", "8d", 0.2094, 0.0245, 0.7091], ["Si", "4c", 0.4718, 0.25, 0.9923], ["O", "4a", 0, 0, 0]], "relaxed_in": "r²SCAN", "starting_structure": "a calculated one from the Materials Project"}, "ground_state": {"method": "r²SCAN", "program": "dft", "energy_above_hull_meV_per_atom": 0, "magnetic_order": "none"}, "notes_on_the_results": {"notes": ["The plasma frequency is 0.92 eV along c, 0.91 along a and 0.90 along b, with a root mean square of 0.91. On their own k-mesh, these sums have 0.23 states per eV and atom at the Fermi level.", "The resistivity times λ is 119 × 10⁻¹⁶ Ω m² along c, 122 along a and 126 along b, with a harmonic mean of 122.", "r²SCAN puts ytterbium's filled 4f states too high, so the real crystal may be a semiconductor, with no Fermi surface.", "The remaining notes are on the crystal's structure and ground state.", "r²SCAN puts ytterbium's filled 4f states too high, which often closes a gap. In that functional the crystal's electrons nearly fill whole bands, so the real one may well be a semiconductor.", "Spin–orbit coupling takes the ground state's density of states at the Fermi level from 0.35 to 5.04 per eV per atom. So large a change may come from a sharp peak, and is then unreliable."]}, "run_times": {"this_property": ["r²SCAN single point with band energies, 5 runs (20 atoms, 120 k-points): from 24 s (bands at 45 k-points) to 61 s (bands at 320 k-points) on 16 vCPUs (AMD EPYC), summing to 3.7 min.", "BoltzTraP2, band interpolation and Boltzmann transport, 3 runs (20 atoms, 89 bands): from 8 s (45 irreducible k-points) to 17 s (244 irreducible k-points) on 4 vCPUs (AMD EPYC), summing to 34 s.", "Together these used 61 vCPU-minutes."]}}